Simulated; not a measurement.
{"material": "amorphous B₀.₈Hf₀.₂O₁.₆ on 4H-SiC", "family": "amorphous insulators on GaN and silicon carbide", "design": {"channel": "4H-SiC", "host": "B", "guest": "Hf", "share": 0.2, "nitrogen": 0}, "what": "one cell of amorphous B₀.₈Hf₀.₂O₁.₆", "formula": "Hf9B36O72", "method": "Quenched from the melt with the learned potential PET-MAD, which also gave the vibrations, and relaxed with its cell in r²SCAN (our DFT code). The gap with vibrations is from one snapshot, so its difference from the gap at rest is noisy. A gap is at Γ. It passes over one filled level for every 20 anions, and up to as many empty ones that are spread over fewer than ten atoms. The optical permittivity is from r²SCAN in VASP.", "check_against_measurements": {"summary": "Barriers for holes were compared with 18 photoemission values from three groups, mostly of simple oxides on GaN. A change of insulator within one group's values was 0.63 eV off, against 1.03 eV for predicting no change, but among the metal oxides alone it was hardly better than predicting no change. Barriers for electrons failed the same check (1.6 eV off, no better than no change), and oxynitrides, the interface's own dipole and the other properties are unchecked.", "properties": {"barrier for holes": {"bar": "missed, with an error in a change of 0.63 eV, where 0.5 was allowed and predicting no change gives 1.03", "least_change_taken_as_resolved": "0.65 eV"}}, "failed": {"barrier for electrons": "an error in a change of 1.63 eV, against a bar of 0.50 and 1.60 for predicting no change"}}, "known_limit": "Against 12 measured cases on GaN and SiC, ten of this method's conduction edges were within about 0.8 eV, as often high as low. MgO's was about 3 eV too low, and that of an oxide of Al and Ti 1.5 eV too high. So a change in the barrier for electrons between insulators was no better than predicting none.", "caveats": ["By our own rule, a cell is partly crystallised if its cations' strongest Bragg peak is over half a perfect crystal's. Glassy ones have 0.15 to 0.4 of it, and some lie between.", "The hybrid's gaps of these glasses can miss those of real films by about 2 eV either way. Silica's is 9.9 eV against a measured 8.9 (Afanas'ev and Stesmans, 2000), and MgO's barriers on GaN are 2.3 eV for holes and 0.1 for electrons, against a measured 1.2 and 2.8 (Supardan and colleagues, 2019)."], "quench_ps": 14.1, "partly_crystallised": false, "density_g_cm3": 3.277, "optical_permittivity_zz": 2.431, "gap_ev": {"r2scan": 5.675, "hse06": 6.82, "dielectric_dependent_pbe0": 9.294, "dielectric_dependent_pbe0_with_vibrations": 8.68}, "cations": {"B": {"anions_around": 3.0, "median_bond_angstrom": 1.363}, "Hf": {"anions_around": 6.0, "median_bond_angstrom": 2.091}}, "largest_force_left_ev_angstrom": 0.039, "structure_from_learned_potential": {"lattice_angstrom": [[11.796, 0.0, 0.0], [0.0, 11.796, 0.0], [0.0, 0.0, 11.796]], "sites_fractional": [["O", 0.4486, 0.7082, 0.8751], ["O", 0.0733, 0.8368, 0.8709], ["O", 0.3251, 0.8407, 0.2951], ["O", 0.2714, 0.287, 0.3622], ["B", 0.1445, 0.2131, 0.6475], ["O", 0.0603, 0.1621, 0.7131], ["O", 0.9603, 0.0001, 0.8627], ["B", 0.0104, 0.8249, 0.348], ["B", 0.0498, 0.3958, 0.6617], ["B", 0.3263, 0.3829, 0.3942], ["O", 0.2175, 0.9989, 0.4682], ["B", 0.8697, 0.072, 0.8641], ["B", 0.5378, 0.0482, 0.1033], ["O", 0.0003, 0.6525, 0.8272], ["B", 0.6644, 0.0692, 0.9434], ["O", 0.914, 0.1214, 0.2769], ["B", 0.7255, 0.5482, 0.4557], ["B", 0.8945, 0.4035, 0.834], ["B", 0.4364, 0.4092, 0.0086], ["B", 0.37, 0.7539, 0.4883], ["O", 0.6717, 0.4463, 0.4789], ["O", 0.8387, 0.3564, 0.1417], ["O", 0.4905, 0.9763, 0.1776], ["O", 0.2688, 0.6972, 0.1229], ["B", 0.4398, 0.4671, 0.6295], ["B", 0.728, 0.352, 0.7083], ["O", 0.5656, 0.4597, 0.2637], ["O", 0.155, 0.3325, 0.9576], ["O", 0.4707, 0.481, 0.0908], ["O", 0.6262, 0.0075, 0.0324], ["O", 0.6482, 0.63, 0.4146], ["B", 0.056, 0.5278, 0.2962], ["O", 0.4597, 0.1122, 0.7128], ["Hf", 0.1975, 0.9442, 0.3115], ["Hf", 0.4798, 0.2531, 0.793], ["O", 0.9175, 0.847, 0.9911], ["B", 0.6796, 0.697, 0.3179], ["B", 0.1312, 0.2767, 0.0575], ["O", 0.001, 0.9441, 0.3223], ["O", 0.1066, 0.7278, 0.6104], ["O", 0.9808, 0.3431, 0.7566], ["O", 0.8879, 0.6922, 0.6624], ["O", 0.6019, 0.1638, 0.9106], ["O", 0.6799, 0.2577, 0.0709], ["O", 0.9614, 0.4628, 0.2813], ["B", 0.4239, 0.0044, 0.6953], ["Hf", 0.4775, 0.8125, 0.2159], ["O", 0.4682, 0.5614, 0.5831], ["O", 0.1377, 0.3281, 0.6296], ["O", 0.8923, 0.1823, 0.8294], ["O", 0.9465, 0.7683, 0.4186], ["O", 0.1968, 0.1828, 0.0775], ["Hf", 0.4759, 0.7506, 0.714], ["B", 0.193, 0.1064, 0.1619], ["Hf", 0.4895, 0.5251, 0.3942], ["O", 0.6237, 0.7919, 0.296], ["Hf", 0.9223, 0.2875, 0.2923], ["O", 0.4211, 0.379, 0.4601], ["O", 0.8919, 0.6176, 0.106], ["O", 0.8065, 0.3099, 0.4089], ["O", 0.2761, 0.7055, 0.4666], ["B", 0.5254, 0.7186, 0.9604], ["B", 0.8938, 0.8765, 0.0997], ["O", 0.8461, 0.8031, 0.1736], ["B", 0.1701, 0.2385, 0.3405], ["O", 0.6399, 0.702, 0.9411], ["O", 0.4145, 0.3917, 0.7005], ["O", 0.4606, 0.7886, 0.5318], ["O", 0.094, 0.5782, 0.3928], ["O", 0.3298, 0.9812, 0.6295], ["O", 0.0206, 0.4936, 0.622], ["O", 0.3296, 0.4218, 0.9681], ["O", 0.0503, 0.3136, 0.13], ["O", 0.3155, 0.2565, 0.8521], ["B", 0.8945, 0.6763, 0.7732], ["B", 0.9807, 0.222, 0.7679], ["B", 0.2565, 0.0437, 0.5657], ["B", 0.0729, 0.7213, 0.8774], ["O", 0.1148, 0.5509, 0.1969], ["O", 0.7647, 0.0379, 0.8933], ["B", 0.2189, 0.6847, 0.0313], ["B", 0.9817, 0.8976, 0.9093], ["O", 0.4955, 0.7476, 0.0676], ["B", 0.2059, 0.7213, 0.6474], ["O", 0.2013, 0.9942, 0.1485], ["B", 0.5732, 0.2289, 0.0193], ["O", 0.2992, 0.714, 0.699], ["O", 0.1775, 0.1348, 0.2776], ["O", 0.5059, 0.1592, 0.0918], ["B", 0.5706, 0.4674, 0.1503], ["Hf", 0.968, 0.4707, 0.0959], ["O", 0.635, 0.7039, 0.7377], ["B", 0.9399, 0.0164, 0.2472], ["O", 0.9328, 0.4387, 0.9325], ["O", 0.4264, 0.6565, 0.3039], ["Hf", 0.9748, 0.6363, 0.529], ["O", 0.3088, 0.4899, 0.3477], ["O", 0.4801, 0.9137, 0.7391], ["O", 0.0696, 0.2763, 0.375], ["O", 0.6233, 0.3181, 0.7283], ["B", 0.754, 0.3582, 0.4975], ["O", 0.8346, 0.5627, 0.4708], ["O", 0.1145, 0.7885, 0.304], ["O", 0.7891, 0.4084, 0.7932], ["B", 0.2684, 0.332, 0.9207], ["O", 0.7578, 0.6446, 0.2513], ["B", 0.7286, 0.3562, 0.1007], ["B", 0.6922, 0.6936, 0.8374], ["O", 0.8066, 0.6769, 0.8466], ["O", 0.1614, 0.6685, 0.9412], ["O", 0.6709, 0.457, 0.0932], ["Hf", 0.2445, 0.6516, 0.2994], ["O", 0.5058, 0.323, 0.9661], ["O", 0.2258, 0.1521, 0.598], ["O", 0.9208, 0.9821, 0.1378], ["O", 0.7824, 0.3317, 0.606], ["B", 0.8308, 0.6875, 0.1719]]}, "structure_after_r2scan": {"lattice_angstrom": [[11.699, 0.397, -0.159], [0.397, 12.194, 0.106], [-0.159, 0.106, 11.197]], "sites_fractional": [["O", 0.4284, 0.7303, 0.9133], ["O", 0.0733, 0.8297, 0.8602], ["O", 0.336, 0.8768, 0.318], ["O", 0.2824, 0.2956, 0.3306], ["B", 0.1375, 0.2158, 0.6386], ["O", 0.0487, 0.1633, 0.6915], ["O", 0.9607, 0.9954, 0.844], ["B", 0.0075, 0.8198, 0.3511], ["B", 0.0429, 0.3946, 0.6733], ["B", 0.3404, 0.3787, 0.371], ["O", 0.1838, 0.0045, 0.4824], ["B", 0.8671, 0.0674, 0.8478], ["B", 0.5514, 0.0737, 0.1098], ["O", 0.9951, 0.6527, 0.8623], ["B", 0.6706, 0.0783, 0.9393], ["O", 0.9364, 0.1192, 0.2588], ["B", 0.7358, 0.5416, 0.4582], ["B", 0.8834, 0.3973, 0.8337], ["B", 0.4409, 0.4288, 0.9773], ["B", 0.3925, 0.7178, 0.4729], ["O", 0.6844, 0.4409, 0.4624], ["O", 0.8453, 0.3668, 0.1416], ["O", 0.5065, 0.0095, 0.1941], ["O", 0.2773, 0.683, 0.138], ["B", 0.4278, 0.409, 0.5713], ["B", 0.7174, 0.3454, 0.7062], ["O", 0.5587, 0.4824, 0.2368], ["O", 0.1651, 0.35, 0.9687], ["O", 0.478, 0.5107, 0.0453], ["O", 0.6349, 0.0236, 0.0371], ["O", 0.6501, 0.6247, 0.4241], ["B", 0.0576, 0.5192, 0.308], ["O", 0.4647, 0.1061, 0.7113], ["Hf", 0.1859, 0.9475, 0.3202], ["Hf", 0.4723, 0.2502, 0.7788], ["O", 0.9124, 0.849, 0.9776], ["B", 0.6792, 0.704, 0.335], ["B", 0.1333, 0.2774, 0.054], ["O", 0.9886, 0.9341, 0.3182], ["O", 0.1138, 0.7077, 0.6101], ["O", 0.9694, 0.3347, 0.7578], ["O", 0.8828, 0.7019, 0.6862], ["O", 0.6137, 0.1771, 0.906], ["O", 0.688, 0.2737, 0.0715], ["O", 0.972, 0.4522, 0.293], ["B", 0.4282, 0.004, 0.6986], ["Hf", 0.4887, 0.8597, 0.246], ["O", 0.4602, 0.5128, 0.5681], ["O", 0.1294, 0.3285, 0.6304], ["O", 0.8822, 0.1755, 0.8148], ["O", 0.9428, 0.7609, 0.4165], ["O", 0.1787, 0.1713, 0.0576], ["Hf", 0.4585, 0.7584, 0.7348], ["B", 0.1842, 0.0982, 0.1499], ["Hf", 0.5079, 0.5215, 0.3953], ["O", 0.6285, 0.8043, 0.3358], ["Hf", 0.9421, 0.2789, 0.2858], ["O", 0.4366, 0.3605, 0.4485], ["O", 0.8899, 0.6212, 0.1142], ["O", 0.8215, 0.2979, 0.4034], ["O", 0.2761, 0.6991, 0.4907], ["B", 0.5149, 0.7357, 0.9946], ["B", 0.874, 0.8775, 0.0865], ["O", 0.8226, 0.8065, 0.1583], ["B", 0.1918, 0.231, 0.3296], ["O", 0.6294, 0.7082, 0.973], ["O", 0.3889, 0.3491, 0.6575], ["O", 0.4642, 0.7587, 0.5479], ["O", 0.0979, 0.5689, 0.4078], ["O", 0.3343, 0.9842, 0.6247], ["O", 0.015, 0.4974, 0.6516], ["O", 0.3306, 0.4382, 0.9356], ["O", 0.0559, 0.315, 0.1341], ["O", 0.317, 0.2568, 0.8601], ["B", 0.8861, 0.6738, 0.8028], ["B", 0.9673, 0.2174, 0.7534], ["B", 0.2478, 0.0475, 0.5702], ["B", 0.0796, 0.7191, 0.8803], ["O", 0.1125, 0.5488, 0.2033], ["O", 0.7647, 0.0352, 0.8822], ["B", 0.2441, 0.6804, 0.0304], ["B", 0.9804, 0.8938, 0.8948], ["O", 0.4932, 0.7722, 0.1081], ["B", 0.2271, 0.7079, 0.6097], ["O", 0.1682, 0.9909, 0.1437], ["B", 0.5832, 0.2454, 0.0141], ["O", 0.2985, 0.7134, 0.7029], ["O", 0.209, 0.1294, 0.2697], ["O", 0.5185, 0.1819, 0.0944], ["B", 0.574, 0.4894, 0.1182], ["Hf", 0.9687, 0.4776, 0.0966], ["O", 0.6128, 0.6803, 0.7623], ["B", 0.934, 0.012, 0.2356], ["O", 0.9278, 0.4412, 0.9291], ["O", 0.4187, 0.6726, 0.359], ["Hf", 0.973, 0.641, 0.5531], ["O", 0.326, 0.4876, 0.3358], ["O", 0.4821, 0.9147, 0.7539], ["O", 0.0912, 0.2576, 0.3778], ["O", 0.6102, 0.3204, 0.7107], ["B", 0.7643, 0.3481, 0.4905], ["O", 0.8423, 0.5559, 0.4827], ["O", 0.1202, 0.7869, 0.3159], ["O", 0.773, 0.3963, 0.8001], ["B", 0.2725, 0.3434, 0.9162], ["O", 0.749, 0.6556, 0.2539], ["B", 0.7356, 0.3685, 0.0931], ["B", 0.677, 0.682, 0.8639], ["O", 0.7945, 0.6606, 0.8713], ["O", 0.1824, 0.6716, 0.9361], ["O", 0.6788, 0.469, 0.0704], ["Hf", 0.2296, 0.6394, 0.3122], ["O", 0.5097, 0.3355, 0.9523], ["O", 0.2284, 0.1572, 0.5986], ["O", 0.8921, 0.9798, 0.1287], ["O", 0.7832, 0.3204, 0.6068], ["B", 0.8196, 0.6947, 0.1693]]}, "run_times": ["r²SCAN and HSE06 on the channel's crystal in our DFT code (8 atoms): 8 s on 16 vCPUs (Intel Xeon).", "melt, quench and vibrations of the glass with PET-MAD, 6 runs (117 atoms): 2,475 to 3,810 s each on 4 vCPUs (AMD EPYC).", "r²SCAN relaxation of the glass in our DFT code, 6 runs (117 atoms): 193 to 796 s each on 16 vCPUs (AMD EPYC).", "levels of the glass in our DFT code, once with HSE06 and twice with dielectric-dependent PBE0, 6 runs (117 atoms): 282 to 565 s each on 16 vCPUs (AMD EPYC, Intel Xeon).", "melt and quench of the insulator on the channel with PET-MAD, 10 runs (297 atoms): 1,082 to 5,995 s each on 16 vCPUs (AMD EPYC).", "r²SCAN relaxation of the stack in our DFT code, 10 runs (393 atoms): 210 to 457 s each on 16 vCPUs (AMD EPYC, Intel Xeon)."]}